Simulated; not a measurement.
{"series": "XPS lines: F on the dangling bonds in a stack of HfO₂/SiO₂ on Si₀.₅Ge₀.₅(001)", "what_changes": "the site. The atom with the hole differs too, as each member says", "about": "These values are gathered from the members' own records, and the series may have further members that aren't given here. A pair of members is compared in the methods that have both. The methods disagree on it if two put it in opposite orders, each by more than any stated margin, and it's otherwise too close to tell if one is within that margin. Signs are counted likewise. A percentage is null where the mean size is within the margin. Agreement between methods doesn't show that they're right.", "quantities": [{"quantity": "the added atom's F 1s binding energy from the valence edge of Si₀.₅Ge₀.₅, in eV, with the defect in charge 0", "methods_and_checks": ["XPS binding energies by ΔSCF in VASP 6.6.1, with plane waves to 420 eV and PAW potentials, in the screened hybrid HSE06, the meta-GGA r²SCAN and the GGA PBEsol, each self-consistent. A binding energy is the total energy with one core electron taken from one atom, less the ground state's, with the atoms held. The valence electrons relax about the hole. The hole is spherical and has no spin, and the other core electrons are frozen, so there are no multiplets, spin–orbit splittings, satellites or widths. The structures were relaxed beforehand in our DFT code's HSE06. The runs have the one k-point (¼, ¼, ¼). The electron leaves the cell, and the hole's periodic images are removed by this study's own solution of Komsa and Pasquarello's model, with the layers' calculated optical permittivities. That leaves a lone hole at its nearest interface, with the thick layer on each side going on for ever, and with any layer of under 8.5 Å between them as it is. No layer has free carriers. The defect has the lowest form that a search found near its site, from starts that were built by rule or proposed by learned potentials. It's named as it was built, and its bonds show what it became. Only a few of the added and near atoms have a hole. Most near ones were picked for a bond to an added atom or for the largest change of their potential in our DFT code, so they aren't typical. Each charge has the spin that a search for lower electronic states found in our DFT code, and keeps it with the hole. Of the charges that stayed at the defect, those given are up to three that HSE06 has lowest as the Fermi level crosses the gap of Si₀.₅Ge₀.₅, with the one at its top, and the neutral one of a bare O vacancy. None under −4 was tried, and those over +4 only for some impurities and added protons. The defect's own images are removed by that model too, with static permittivities, and its cell is lined up with the clean stack at the far atoms. Each binding energy is calculated as a difference from the same line in a gas, and put on an absolute scale by the measured F 1s at 694.23 eV in HF (as given in Huang, J. Chem. Theory Comput., 20, 7990, 2024). A shift uses no measured value. The valence edge of Si₀.₅Ge₀.₅ is its bulk's, at the layer's middle in the clean stack, in each functional's own bands, and a crystal's includes spin–orbit coupling. Its distance from this cell's last filled level is our DFT code's, with r²SCAN's for PBEsol. A measurement from the Fermi level is higher by that level's height over the edge. Against measurements, this study's HSE06 values (r²SCAN's at metals) were off on average by 0.32 eV (28.4%) in 55 shifts of atoms at interfaces or defects (with the right sign in 50 of the 51 of 0.3 eV or more), 0.33 eV (12.1%) in 16 shifts between layers (with the right sign in 16 of the 16 of 0.3 eV or more) and 0.42 eV (42% of a typical shift of 1 eV) in 38 lines counted from another element's or from a metal's Fermi level. Our marks are 25% with nine right signs in ten for each of the first two groups, and 0.5 eV for the third. By those, the first misses. Without GeO₂'s values, whose miss led us to change Ge's PAW file, the first group was 0.29 eV (26.6%) off, and the first misses. 49 more measured values have no calculated one. A measured peak's assignment to a bonding is itself often inferred, and some were measured on another shell, as Ga's and Ge's 3d. As a test of the frozen core, HSE06's shifts between gas molecules were set against all-electron ΔSCF in PySCF: F 1s was, on average over 9 shifts, 0.05 eV (3%) off, mostly too large. Each value is one atom's, in one small model, and atoms of one bonding differ by a few tenths of an eV in a glass. The core is frozen but for the hole."], "members": [{"member": "a dangling bond on Si, backed by one Ge, one O and one Si, with F (built at H102), 0.2 Å into the Si₀.₅Ge₀.₅ from interface 1: F290, added, with bonds to one Si", "HSE06": 685.64, "r²SCAN": 685.99, "PBEsol": 686.02}, {"member": "a dangling bond on Si, backed by one Ge, one O and one Si, with F (built at H114), 0.2 Å into the amorphous SiO₂ from interface 4: F290, added, with bonds to one Si", "HSE06": 685.85, "r²SCAN": 686.16, "PBEsol": 686.19}, {"member": "a dangling bond on Si, backed by two Si and one Ge, with F (built at H104), 0.2 Å into the amorphous SiO₂ from interface 1: F290, added, with bonds to one Si", "HSE06": 685.44, "r²SCAN": 685.75, "PBEsol": 685.8}], "agreement": {"margin": 0.1, "all methods": {"on_each_member's_sign": {"agree": 3, "disagree": 0}, "on_each_pair's_order": {"agree": 3, "disagree": 0}}, "r²SCAN against HSE06": {"on_each_member's_sign": {"agree": 3, "disagree": 0}, "on_each_pair's_order": {"agree": 3, "disagree": 0}, "mean_difference": 0.323, "mean_absolute_difference_as_percent_of_the_mean_size": 0.0, "mean_absolute_difference_in_changes_between_members_as_percent_of_their_mean_size": 9.8}, "PBEsol against HSE06": {"on_each_member's_sign": {"agree": 3, "disagree": 0}, "on_each_pair's_order": {"agree": 3, "disagree": 0}, "mean_difference": 0.36, "mean_absolute_difference_as_percent_of_the_mean_size": 0.1, "mean_absolute_difference_in_changes_between_members_as_percent_of_their_mean_size": 9.8}}}, {"quantity": "the change that the defect makes in an atom's O 1s binding energy, in eV, with the defect in charge 0", "methods_and_checks": ["XPS binding energies by ΔSCF in VASP 6.6.1, with plane waves to 420 eV and PAW potentials, in the screened hybrid HSE06, the meta-GGA r²SCAN and the GGA PBEsol, each self-consistent. A binding energy is the total energy with one core electron taken from one atom, less the ground state's, with the atoms held. The valence electrons relax about the hole. The hole is spherical and has no spin, and the other core electrons are frozen, so there are no multiplets, spin–orbit splittings, satellites or widths. The structures were relaxed beforehand in our DFT code's HSE06. The runs have the one k-point (¼, ¼, ¼). The electron leaves the cell, and the hole's periodic images are removed by this study's own solution of Komsa and Pasquarello's model, with the layers' calculated optical permittivities. That leaves a lone hole at its nearest interface, with the thick layer on each side going on for ever, and with any layer of under 8.5 Å between them as it is. No layer has free carriers. The defect has the lowest form that a search found near its site, from starts that were built by rule or proposed by learned potentials. It's named as it was built, and its bonds show what it became. Only a few of the added and near atoms have a hole. Most near ones were picked for a bond to an added atom or for the largest change of their potential in our DFT code, so they aren't typical. Each charge has the spin that a search for lower electronic states found in our DFT code, and keeps it with the hole. Of the charges that stayed at the defect, those given are up to three that HSE06 has lowest as the Fermi level crosses the gap of Si₀.₅Ge₀.₅, with the one at its top, and the neutral one of a bare O vacancy. None under −4 was tried, and those over +4 only for some impurities and added protons. The defect's own images are removed by that model too, with static permittivities, and its cell is lined up with the clean stack at the far atoms. Each binding energy is calculated as a difference from the same line in a gas, and put on an absolute scale by the measured O 1s at 539.9 eV in H₂O (as given in Huang, J. Chem. Theory Comput., 20, 7990, 2024). A shift uses no measured value. The valence edge of Si₀.₅Ge₀.₅ is its bulk's, at the layer's middle in the clean stack, in each functional's own bands, and a crystal's includes spin–orbit coupling. Its distance from this cell's last filled level is our DFT code's, with r²SCAN's for PBEsol. A measurement from the Fermi level is higher by that level's height over the edge. Against measurements, this study's HSE06 values (r²SCAN's at metals) were off on average by 0.32 eV (28.4%) in 55 shifts of atoms at interfaces or defects (with the right sign in 50 of the 51 of 0.3 eV or more), 0.33 eV (12.1%) in 16 shifts between layers (with the right sign in 16 of the 16 of 0.3 eV or more) and 0.42 eV (42% of a typical shift of 1 eV) in 38 lines counted from another element's or from a metal's Fermi level. Our marks are 25% with nine right signs in ten for each of the first two groups, and 0.5 eV for the third. By those, the first misses. Without GeO₂'s values, whose miss led us to change Ge's PAW file, the first group was 0.29 eV (26.6%) off, and the first misses. 49 more measured values have no calculated one. A measured peak's assignment to a bonding is itself often inferred, and some were measured on another shell, as Ga's and Ge's 3d. Of the shifts in the first two groups, O's 12 were 0.50 eV (32.1%) off. As a test of the frozen core, HSE06's shifts between gas molecules were set against all-electron ΔSCF in PySCF: O 1s was, on average over 15 shifts, 0.02 eV (1%) off. Each value is one atom's, in one small model, and atoms of one bonding differ by a few tenths of an eV in a glass. The core is frozen but for the hole."], "members": [{"member": "a dangling bond on Si, backed by one Ge, one O and one Si, with F (built at H102), 0.2 Å into the Si₀.₅Ge₀.₅ from interface 1: O97, 2.1 Å from the defect's centre, with bonds to two Si", "HSE06": 0.17, "r²SCAN": 0.17, "PBEsol": 0.15}, {"member": "a dangling bond on Si, backed by one Ge, one O and one Si, with F (built at H114), 0.2 Å into the amorphous SiO₂ from interface 4: O110, 2.0 Å from the defect's centre, with bonds to two Si", "HSE06": 0.15, "r²SCAN": 0.15, "PBEsol": 0.13}, {"member": "a dangling bond on Si, backed by two Si and one Ge, with F (built at H104), 0.2 Å into the amorphous SiO₂ from interface 1: O289, 4.2 Å from the defect's centre, with bonds to two Si", "HSE06": -0.05, "r²SCAN": -0.04, "PBEsol": -0.04}], "agreement": {"margin": 0.1, "all methods": {"on_each_member's_sign": {"agree": 2, "disagree": 0, "too_close_to_tell": 1}, "on_each_pair's_order": {"agree": 2, "disagree": 0, "too_close_to_tell": 1}}, "r²SCAN against HSE06": {"on_each_member's_sign": {"agree": 2, "disagree": 0, "too_close_to_tell": 1}, "on_each_pair's_order": {"agree": 2, "disagree": 0, "too_close_to_tell": 1}, "mean_difference": 0.00333, "mean_absolute_difference_as_percent_of_the_mean_size": 2.7, "mean_absolute_difference_in_changes_between_members_as_percent_of_their_mean_size": 4.5}, "PBEsol against HSE06": {"on_each_member's_sign": {"agree": 2, "disagree": 0, "too_close_to_tell": 1}, "on_each_pair's_order": {"agree": 2, "disagree": 0, "too_close_to_tell": 1}, "mean_difference": -0.01, "mean_absolute_difference_as_percent_of_the_mean_size": 13.5, "mean_absolute_difference_in_changes_between_members_as_percent_of_their_mean_size": 13.6}}}, {"quantity": "the change that the defect makes in an atom's Si 2p binding energy, in eV, with the defect in charge 0", "methods_and_checks": ["XPS binding energies by ΔSCF in VASP 6.6.1, with plane waves to 420 eV and PAW potentials, in the screened hybrid HSE06, the meta-GGA r²SCAN and the GGA PBEsol, each self-consistent. A binding energy is the total energy with one core electron taken from one atom, less the ground state's, with the atoms held. The valence electrons relax about the hole. The hole is spherical and has no spin, and the other core electrons are frozen, so there are no multiplets, spin–orbit splittings, satellites or widths. The structures were relaxed beforehand in our DFT code's HSE06. The runs have the one k-point (¼, ¼, ¼). The electron leaves the cell, and the hole's periodic images are removed by this study's own solution of Komsa and Pasquarello's model, with the layers' calculated optical permittivities. That leaves a lone hole at its nearest interface, with the thick layer on each side going on for ever, and with any layer of under 8.5 Å between them as it is. No layer has free carriers. The defect has the lowest form that a search found near its site, from starts that were built by rule or proposed by learned potentials. It's named as it was built, and its bonds show what it became. Only a few of the added and near atoms have a hole. Most near ones were picked for a bond to an added atom or for the largest change of their potential in our DFT code, so they aren't typical. Each charge has the spin that a search for lower electronic states found in our DFT code, and keeps it with the hole. Of the charges that stayed at the defect, those given are up to three that HSE06 has lowest as the Fermi level crosses the gap of Si₀.₅Ge₀.₅, with the one at its top, and the neutral one of a bare O vacancy. None under −4 was tried, and those over +4 only for some impurities and added protons. The defect's own images are removed by that model too, with static permittivities, and its cell is lined up with the clean stack at the far atoms. Each binding energy is calculated as a difference from the same line in a gas, and put on an absolute scale by the measured Si 2p at 107.3 eV in SiH₄ (as given in Ozaki, arXiv:1607.05544, 2016). A shift uses no measured value. The valence edge of Si₀.₅Ge₀.₅ is its bulk's, at the layer's middle in the clean stack, in each functional's own bands, and a crystal's includes spin–orbit coupling. Its distance from this cell's last filled level is our DFT code's, with r²SCAN's for PBEsol. A measurement from the Fermi level is higher by that level's height over the edge. Against measurements, this study's HSE06 values (r²SCAN's at metals) were off on average by 0.32 eV (28.4%) in 55 shifts of atoms at interfaces or defects (with the right sign in 50 of the 51 of 0.3 eV or more), 0.33 eV (12.1%) in 16 shifts between layers (with the right sign in 16 of the 16 of 0.3 eV or more) and 0.42 eV (42% of a typical shift of 1 eV) in 38 lines counted from another element's or from a metal's Fermi level. Our marks are 25% with nine right signs in ten for each of the first two groups, and 0.5 eV for the third. By those, the first misses. Without GeO₂'s values, whose miss led us to change Ge's PAW file, the first group was 0.29 eV (26.6%) off, and the first misses. 49 more measured values have no calculated one. A measured peak's assignment to a bonding is itself often inferred, and some were measured on another shell, as Ga's and Ge's 3d. Of the shifts in the first two groups, Si's 36 were 0.20 eV (10.8%) off. As a test of the frozen core, HSE06's shifts between gas molecules were set against all-electron ΔSCF in PySCF: Si 2p was, on average over 5 shifts, 0.26 eV (12%) too large. Each value is one atom's, in one small model, and atoms of one bonding differ by a few tenths of an eV in a glass. The core is frozen but for the hole."], "members": [{"member": "a dangling bond on Si, backed by one Ge, one O and one Si, with F (built at H102), 0.2 Å into the Si₀.₅Ge₀.₅ from interface 1: Si91, bonded to the added F, with bonds to one F, one Ge, one O and one Si", "HSE06": 0.93, "r²SCAN": 0.91, "PBEsol": 0.85}, {"member": "a dangling bond on Si, backed by one Ge, one O and one Si, with F (built at H114), 0.2 Å into the amorphous SiO₂ from interface 4: Si4, bonded to the added F, with bonds to one F, one Ge, one O and one Si", "HSE06": 0.84, "r²SCAN": 0.83, "PBEsol": 0.76}, {"member": "a dangling bond on Si, backed by two Si and one Ge, with F (built at H104), 0.2 Å into the amorphous SiO₂ from interface 1: Si93, bonded to the added F, with bonds to two Si, one F and one Ge", "HSE06": 1.01, "r²SCAN": 0.99, "PBEsol": 0.91}], "agreement": {"margin": 0.1, "all methods": {"on_each_member's_sign": {"agree": 3, "disagree": 0}, "on_each_pair's_order": {"agree": 1, "disagree": 0, "too_close_to_tell": 2}}, "r²SCAN against HSE06": {"on_each_member's_sign": {"agree": 3, "disagree": 0}, "on_each_pair's_order": {"agree": 1, "disagree": 0, "too_close_to_tell": 2}, "mean_difference": -0.0167, "mean_absolute_difference_as_percent_of_the_mean_size": 1.8, "mean_absolute_difference_in_changes_between_members_as_percent_of_their_mean_size": 5.9}, "PBEsol against HSE06": {"on_each_member's_sign": {"agree": 3, "disagree": 0}, "on_each_pair's_order": {"agree": 1, "disagree": 0, "too_close_to_tell": 2}, "mean_difference": -0.0867, "mean_absolute_difference_as_percent_of_the_mean_size": 9.4, "mean_absolute_difference_in_changes_between_members_as_percent_of_their_mean_size": 11.8}}}]}